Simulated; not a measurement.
{"formula": "Hf3Cu2Ga4", "space_group": "Cm", "property": "plasma frequency and Fermi velocity", "method": {"name": "r²SCAN", "program": "The DFT code and BoltzTraP2 26.3.1", "known_error": "In our tests on 28 metals, its plasma frequencies missed the measured ones by 13% in the median and were mostly too high, most of all in the magnets Fe and FeSn, at 1.7 and 2.6 times the measured."}, "notes": ["BoltzTraP2 interpolated the bands from 1748 irreducible k-points. The sums over the Fermi surface are at 300 K, without spin–orbit coupling. The plasma frequency is Drude's, unscreened. All electrons are taken to have one mean free path λ, which isn't calculated. Correlations that make electrons heavier are left out."], "values": {"plasma_frequency_eV": 3.12, "rms_fermi_velocity_1e5_m_per_s": 3.78, "resistivity_times_mean_free_path_1e-16_ohm_m2": 20.0, "lowest_plasma_frequency_eV": 2.84, "highest_plasma_frequency_eV": 3.6, "resistivity_times_mean_free_path_along_best_axis_1e-16_ohm_m2": 15.3, "resistivity_times_mean_free_path_along_worst_axis_1e-16_ohm_m2": 24.7}, "structure": {"cell": {"a": 9.78, "b": 4.093, "c": 14.855, "beta": 101.17}, "sites": [["Hf", "2a", 0, 0, 0], ["Hf", "2a", 0.109, 0, 0.8101], ["Hf", "2a", 0.3314, 0, 0.6704], ["Hf", "2a", 0.4444, 0, 0.4743], ["Hf", "2a", 0.666, 0, 0.3368], ["Hf", "2a", 0.7772, 0, 0.1399], ["Cu", "2a", 0.0212, 0, 0.6096], ["Cu", "2a", 0.3533, 0, 0.2741], ["Cu", "2a", 0.4317, 0, 0.8677], ["Cu", "2a", 0.6781, 0, 0.9414], ["Ga", "2a", 0.1125, 0, 0.1978], ["Ga", "2a", 0.1501, 0, 0.4724], ["Ga", "2a", 0.2891, 0, 0.9972], ["Ga", "2a", 0.4816, 0, 0.1372], ["Ga", "2a", 0.6201, 0, 0.6731], ["Ga", "2a", 0.7799, 0, 0.5339], ["Ga", "2a", 0.8208, 0, 0.809], ["Ga", "2a", 0.9533, 0, 0.3351]], "relaxed_in": "r²SCAN", "starting_structure": "a calculated one from the Materials Project"}, "ground_state": {"method": "r²SCAN", "program": "dft", "energy_above_hull_meV_per_atom": 19, "magnetic_order": "none"}, "notes_on_the_results": {"notes": ["The plasma frequency is 3.60 eV at 22° from a, 2.85 along b and 2.84 at 3° from [101], with a root mean square of 3.12. On their own k-mesh, these sums have 0.42 states per eV and atom at the Fermi level.", "The resistivity times λ is 15.3 × 10⁻¹⁶ Ω m² at 18° from a, 22.6 along b and 24.7 at 18° from the normal to the ab plane, with a harmonic mean of 20.0."]}, "run_times": {"this_property": ["r²SCAN single point with band energies, 8 runs (18 atoms, 160 k-points): from 66 s (bands at 82 k-points) to 5.9 min (bands at 874 k-points) on 16 vCPUs (Intel Xeon), summing to 25 min.", "BoltzTraP2, band interpolation and Boltzmann transport, 4 runs (18 atoms): from 3 s (9 bands, 82 irreducible k-points) to 14 s (10 bands, 1,748 irreducible k-points) on 4 vCPUs (AMD EPYC), summing to 23 s.", "Together these used 6.8 vCPU-hours."]}}